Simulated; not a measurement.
{"formula": "FrAgCl4", "space_group": "C2/c", "property": "electric field gradients and quadrupole couplings", "method": {"name": "r²SCAN+rVV10", "program": "dft", "known_error": "In our tests on 74 crystals, 83 quadrupole couplings of various elements lay typically 10% from the measured ones, and within 25% four times in five, though small ones can be far off."}, "notes": ["The gradients are for atoms at rest. Vzz is the tensor's principal value of largest size. A coupling is the size of eQVzz/h, for the isotope's tabulated quadrupole moment Q (Stone, IAEA, INDC(NDS)-0833, 2021). A site's number counts its element's sites in the structure's order.", "We haven't compared a gradient at Fr with measurement, so the known error doesn't cover it.", "The values leave out spin–orbit coupling.", "The remaining notes are on the crystal's structure and ground state.", "Nearly all the compounds of Fr from which the hull is built are copies of like elements' compounds, so a missing competing phase is likelier than usual.", "The gap of a halide in r²SCAN+rVV10 is typically 25 to 35% too narrow, by our tests."], "caution": "The crystal's structure or ground state is in some doubt; see the notes after the results.", "structure": {"cell": {"a": 14.492, "b": 6.434, "c": 8.098, "beta": 105.2}, "sites": [["Fr", "4e", 0, 0.1597, 0.25], ["Ag", "4c", 0.25, 0.25, 0], ["Cl", "8f", 0.0913, 0.3478, 0.9111], ["Cl", "8f", 0.207, 0.0454, 0.6281]], "relaxed_in": "r²SCAN+rVV10", "starting_structure": "a guess, made by putting other elements into another crystal's structure, with its cell estimated from like compounds, by learned potentials and a fit to DFT's volumes"}, "values": {"sites": {"Fr": {"Vzz_1e21_V_per_m2": 7.45, "asymmetry": 0.03}, "Ag": {"Vzz_1e21_V_per_m2": -8.17, "asymmetry": 0.09}, "Cl1": {"Vzz_1e21_V_per_m2": 26.1, "asymmetry": 0.1, "Vzz_axis": "towards a neighbouring Ag", "isotope": "35Cl", "quadrupole_coupling_size_MHz": 51.6, "highest_NQR_line_MHz": 25.9}, "Cl2": {"Vzz_1e21_V_per_m2": 27.4, "asymmetry": 0.1, "Vzz_axis": "towards a neighbouring Ag", "isotope": "35Cl", "quadrupole_coupling_size_MHz": 54.1, "highest_NQR_line_MHz": 27.1}}}, "ground_state": {"method": "r²SCAN+rVV10", "program": "dft", "energy_above_hull_meV_per_atom": 56, "magnetic_order": "none"}, "notes_on_the_results": {"notes": ["By Löwdin's projections, Cl1's p orbital along the axis of Vzz holds 1.54 electrons, and the two across it 1.96 each on average; Cl2's p orbital along the axis of Vzz holds 1.53 electrons, and the two across it 1.97 each on average. These counts move charge from anions to cations, so they compare only between sites with like neighbours, and to about 0.03 electron. In our tests such counts followed large changes of a gradient, but not always those of about 10%.", "The remaining notes are on the crystal's structure and ground state.", "The crystal's relaxation moved far from the starting structure."]}, "run_times": {"this_property": ["r²SCAN+rVV10 single point with electric field gradients (12 atoms, 120 k-points): 15 s on 16 vCPUs (Intel Xeon).", "r²SCAN+rVV10 single point (12 atoms, 120 k-points): 28 s on 16 vCPUs (Intel Xeon).", "Together these used 11 vCPU-minutes."]}}